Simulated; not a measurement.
{"formula": "ScCuAu4Zn2", "space_group": "R-3m", "property": "plasma frequency and Fermi velocity", "method": {"name": "r²SCAN", "program": "The DFT code and BoltzTraP2 26.3.1", "known_error": "In our tests on 28 metals, its plasma frequencies missed the measured ones by 13% in the median and were mostly too high, most of all in the magnets Fe and FeSn, at 1.7 and 2.6 times the measured."}, "notes": ["BoltzTraP2 interpolated the bands from 512 irreducible k-points. The sums over the Fermi surface are at 300 K, without spin–orbit coupling. The plasma frequency is Drude's, unscreened. All electrons are taken to have one mean free path λ, which isn't calculated. Correlations that make electrons heavier are left out."], "values": {"plasma_frequency_eV": 5.67, "rms_fermi_velocity_1e5_m_per_s": 8.02, "resistivity_times_mean_free_path_1e-16_ohm_m2": 12.8, "lowest_plasma_frequency_eV": 4.21, "highest_plasma_frequency_eV": 6.27, "resistivity_times_mean_free_path_along_best_axis_1e-16_ohm_m2": 10.5, "resistivity_times_mean_free_path_along_worst_axis_1e-16_ohm_m2": 22.8}, "structure": {"cell": {"a": 4.525, "c": 21.981}, "sites": [["Sc", "3a", 0, 0, 0], ["Cu", "3b", 0, 0, 0.5], ["Au", "6c", 0, 0, 0.1292], ["Au", "6c", 0, 0, 0.3834], ["Zn", "6c", 0, 0, 0.2529]], "relaxed_in": "r²SCAN", "starting_structure": "a calculated one from the Alexandria database"}, "ground_state": {"method": "r²SCAN", "program": "dft", "energy_above_hull_meV_per_atom": 69, "magnetic_order": "none"}, "notes_on_the_results": {"notes": ["The plasma frequency is 6.27 eV in the ab plane and 4.21 along c, with a root mean square of 5.67. On their own k-mesh, these sums have 0.31 states per eV and atom at the Fermi level.", "The resistivity times λ is 10.5 × 10⁻¹⁶ Ω m² in the ab plane and 22.8 along c, with a harmonic mean of 12.8."]}, "run_times": {"this_property": ["r²SCAN single point with band energies, 2 runs (8 atoms, 392 k-points): 16 s (bands at 80 k-points) and 25 s (bands at 169 k-points) on 4 vCPUs (AMD EPYC).", "r²SCAN single point with band energies, 3 runs (8 atoms, 392 k-points): from 13 s to 17 s (both of those: bands at 320 k-points) on 16 vCPUs (AMD EPYC), summing to 45 s.", "BoltzTraP2, band interpolation and Boltzmann transport, 3 runs (8 atoms, 5 bands): from 15 s (80 irreducible k-points) to 16 s (512 irreducible k-points) on 4 vCPUs (AMD EPYC), summing to 47 s.", "Together these used 18 vCPU-minutes."]}}